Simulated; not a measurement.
{"formula": "MgIr4ZnGa2", "space_group": "P4/mmm", "property": "surface energy and work function", "of": {"face": "(0 0 1)", "termination": "half a plane of MgGa, with 2 Ir at 1.55 Å beneath it as cut"}, "method": {"name": "r²SCAN on a slab", "program": "dft", "known_error": "In our r²SCAN tests, work functions were 0.2 eV too low on average and up to 0.7 (37 faces of 16 crystals), and five elements' mean surface energies within 21% of measurement; compounds' are untested."}, "notes": ["The surface stress is rough: in our test on one face of a metal, it went from 0.8 to 1.9 N/m with the mesh and the thickness.", "The cut leaves half of one plane on each side, and a face that ends in a whole plane can have very different values.", "The slab is bare and stoichiometric. A learned potential (PET-OMat) chose its cut and starting positions, from which r²SCAN relaxed it. A reconstruction may have been missed, and no other thickness was tried.", "The values leave out spin–orbit coupling."], "caution": "Some of these results are doubtful; see the notes after them.", "structure": {"cell": {"a": 4.275, "c": 6.05}, "sites": [["Mg", "1a", 0, 0, 0], ["Ir", "4i", 0, 0.5, 0.2553], ["Zn", "1d", 0.5, 0.5, 0.5], ["Ga", "1b", 0, 0, 0.5], ["Ga", "1c", 0.5, 0.5, 0]], "relaxed_in": "r²SCAN", "starting_structure": "a calculated one from the Open Quantum Materials Database", "slab": {"atoms": 48, "thickness_A": 18.2, "surface_cell": {"a": 6.05, "b": 6.05, "gamma": 90.0}}}, "values": {"surface_energy_J_per_m2": 2.32, "work_function_eV": 3.83, "tensile_surface_stress_averaged_over_directions_N_per_m": 2.7, "outer_atoms_move_out_from_slab_middle_A": {"Mg": -0.09, "Ga": -0.36}}, "ground_state": {"method": "r²SCAN", "program": "dft", "energy_above_hull_meV_per_atom": 0, "magnetic_order": "none"}, "notes_on_the_results": {"notes": ["The final run, on a finer mesh than the relaxation's, leaves forces of up to 0.09 eV/Å, so the moves are rough.", "The cut breaks 21.9 Ir–Ga (2.64 Å), 21.9 Mg–Ir (2.64 Å), 16.4 Mg–Ga (3.02 to 3.03 Å), 10.9 Ir–Ir (3.09 Å) and 5.5 Zn–Ga (3.03 Å) bonds per nm², for the two new faces together.", "Another cut of this face gives 2.47 J/m², as the mean of its two sides."]}, "run_times": {"this_property": ["The learned potential PET-OMat, first guess at the structure, which DFT may not use (8 atoms): 8 s on 4 vCPUs (Intel Xeon).", "The learned potential PET-OMat, screening and relaxations of candidate slabs, 4 runs (at most 112 atoms): from 22 s (1 face) to 3.1 min (13 faces) on 16 vCPUs, summing to 4.9 min.", "r²SCAN relaxation in a fixed cell, 6 runs (cell with vacuum): from 17 s (24 atoms, 81 k-points, 4 steps) to 95 s (48 atoms, 25 k-points, 5 steps) on 16 vCPUs, summing to 5.7 min.", "r²SCAN single point, 8 runs: from 16 s (16 atoms, 891 k-points) to 2.8 min (48 atoms, 56 k-points, cell with vacuum) on 16 vCPUs (Intel Xeon), summing to 9.9 min.", "r²SCAN single point, 3 runs (8 atoms): from 30 s (1,859 k-points) to 92 s (1,976 k-points) on 4 vCPUs (Intel Xeon), summing to 2.9 min.", "Together these used 5.6 vCPU-hours.", "These runs were for 6 cuts of its faces together."]}}